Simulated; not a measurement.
{"formula": "KAg2CuTe2", "space_group": "C2/m", "property": "Bader charges", "method": {"name": "r²SCAN+rVV10, with Bader's analysis of the density", "program": "our DFT code", "known_error": "In our tests on over 100 crystals, our DFT code's and VASP's mean charges of an element differed by 0.01 e in the median, and by about 0.3 e at most, in perchlorates, where our DFT code's match a calculation with all the electrons."}, "notes": ["A Bader charge is not an oxidation state: in a salt it's usually smaller, and in an alloy it also counts how the atoms share the space.", "Our own script averages the atoms' charges, and gives any maximum of the density on a bond between two like atoms of a non-metal or metalloid to those atoms.", "The values leave out spin–orbit coupling.", "The remaining notes are on the crystal's structure and ground state.", "r²SCAN+rVV10 puts Cu's and Ag's filled d levels too high, so such a compound's gap is typically 0.6 to 1.1 eV too narrow, and can close."], "values": {"mean_charges_e": {"K": 0.8, "Ag": 0.09, "Cu": 0.22, "Te": -0.6}, "mean_basin_volumes_Å3": {"K": 22.2, "Ag": 19.7, "Cu": 14.3, "Te": 38.6}}, "structure": {"cell": {"a": 16.594, "b": 4.434, "c": 8.993, "beta": 112.27}, "sites": [["K", "4i", 0.1371, 0, 0.0649], ["Ag", "4i", 0.0574, 0, 0.4133], ["Ag", "4i", 0.3119, 0, 0.551], ["Cu", "4i", 0.4147, 0, 0.3845], ["Te", "4i", 0.1959, 0, 0.7077], ["Te", "4i", 0.4913, 0, 0.7849]], "relaxed_in": "r²SCAN+rVV10", "starting_structure": "a calculated one, made by putting other elements into a structure from the Materials Project or the Crystallography Open Database and relaxing it with the learned potential PET-OMat"}, "ground_state": {"method": "r²SCAN+rVV10", "program": "our DFT code", "energy_above_hull_meV_per_atom": 27, "magnetic_order": "none"}, "run_times": {"this_property": ["Our DFT code, r²SCAN+rVV10 single point with Bader charges (12 atoms, 144 k-points): 19 s on 16 vCPUs (Intel Xeon)."]}}